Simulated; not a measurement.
{"formula": "Sc2Co5GeB2", "space_group": "P4/mbm", "property": "Bader charges", "method": {"name": "r²SCAN, with Bader's analysis of the density", "program": "our DFT code", "known_error": "In our tests on over 100 crystals, our DFT code's and VASP's mean charges of an element differed by 0.01 e in the median, and by about 0.3 e at most, in perchlorates, where our DFT code's match a calculation with all the electrons."}, "notes": ["Sites are numbered by element in the order of the structure's list, and are given only where an element's atoms differ by 0.05 e or more.", "A Bader charge is not an oxidation state: in a salt it's usually smaller, and in an alloy it also counts how the atoms share the space.", "Our own script averages the atoms' charges, and gives any maximum of the density on a bond between two like atoms of a non-metal or metalloid to those atoms.", "Electrons between the atoms, as in an electride, count as an atom's unless the density has a maximum there.", "The remaining notes are on the crystal's structure and ground state.", "r²SCAN puts the magnetic metals Cr, Fe and Co too low in energy beside many of their compounds, so one that has been made can seem unstable, most of all where that element is among its competing phases."], "caution": "The crystal's structure or ground state is in some doubt; see the notes after the results.", "values": {"mean_charges_e": {"Sc": 1.54, "Co": -0.35, "Ge": -0.2, "B": -0.57}, "charges_of_unlike_sites_e": {"Co1": -0.29, "Co2": -0.36}, "mean_basin_volumes_Å3": {"Sc": 9.3, "Co": 12.1, "Ge": 14.7, "B": 8.3}}, "structure": {"cell": {"a": 8.676, "c": 2.931}, "sites": [["Sc", "4g", 0.1759, 0.6759, 0], ["Co", "2c", 0, 0.5, 0.5], ["Co", "8j", 0.069, 0.2204, 0.5], ["Ge", "2a", 0, 0, 0], ["B", "4g", 0.3795, 0.8795, 0]], "relaxed_in": "r²SCAN", "starting_structure": "a calculated one from the Alexandria database"}, "ground_state": {"method": "r²SCAN", "program": "our DFT code", "energy_above_hull_meV_per_atom": 22, "magnetic_order": "ferromagnetic"}, "notes_on_the_results": {"notes": ["The remaining notes are on the crystal's structure and ground state.", "DFT often gives a metal weak moments that the real one lacks, so this one's may not be real."]}, "run_times": {"this_property": ["Our DFT code, r²SCAN single point with Bader charges (20 atoms, 384 k-points, spin-polarised): 54 s on 16 vCPUs (AMD EPYC)."]}}